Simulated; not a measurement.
{"formula": "Ca2TiSnSi2O10", "space_group": "P-1", "property": "point defect", "of": {"defect": "Al on Ti's site"}, "method": {"name": "r²SCAN supercell at one k-point, searched from several starting structures in PBEsol, relaxed in VASP, given its energies by single points in our DFT code, corrected for its size, and set against HSE06's band edges", "program": "VASP 6.6.1 for the supercells' structures, with our DFT code for their energies, our DFT code for the band edges and the permittivity, and pydefect 0.10.1 for the correction", "known_error": "Twenty-four acceptors' levels were 0.26 eV from measured ones on average, and mostly too deep, and localised holes were up to 0.8 eV too deep; formation energies were 0.5 eV off for Schottky and Frenkel pairs, nearly all in halides, and a like calculation of neutral oxygen vacancies was 0.8 eV off. All those tests but the oxygen vacancies' had VASP's energies for the supercells, and not our DFT code's. The cells weren't relaxed again in our DFT code, which would usually change the energies only slightly. A capture's relaxation and emission peak are more sensitive to that."}, "notes": ["Charges from +3 to −1 were calculated, in a supercell of 80 atoms whose images lie 10.1 Å apart. There, at one mean-value k-point, away from Γ, VASP relaxed 15 defect structures with PBEsol, and then, with r²SCAN, the best at each charge that the defect held. A relaxation stops, often at its first step in the second functional, once it is predicted to gain under 4 meV more in the first or 8 meV in the second, and that gain is counted. One that runs out of steps may have up to 50 meV left. The size correction (after Kumagai and Oba) uses a static permittivity of 11 to 21 by axis.", "This Al has no valence electron left to give once the defect's charge is −1, so at +1 the further holes are on the host's atoms. Only the nearest neighbours are listed, so longer bonds may be left out. In such a compound of Ti, HSE06's gap may be too wide as well as too narrow, and the levels' depths err with it. The edges' error also passes into the formation energies of charged states, and of those with a shallow or localised carrier.", "The remaining notes are on the crystal's structure and ground state.", "In a wide-gap oxide of Ti, V, Nb, Ta, Mo or W, the gap in r²SCAN is typically 0 to 15% below the measured edge of absorption, by our tests."], "caution": "Some of these results are doubtful; see the notes after them.", "structure": {"cell": {"a": 5.462, "b": 5.534, "c": 7.132, "alpha": 104.47, "beta": 103.35, "gamma": 106.02}, "sites": [["Ca", "2i", 0.3334, 0.6666, 0.2245], ["Ti", "1a", 0, 0, 0], ["Sn", "1b", 0, 0, 0.5], ["Si", "2i", 0.3211, 0.6837, 0.7513], ["O", "2i", 0.0799, 0.9243, 0.2405], ["O", "2i", 0.1001, 0.6843, 0.8735], ["O", "2i", 0.2682, 0.3871, 0.5994], ["O", "2i", 0.3222, 0.8879, 0.6206], ["O", "2i", 0.386, 0.2418, 0.0783]], "relaxed_in": "r²SCAN", "starting_structure": "a calculated one from the Materials Project"}, "values": {"host_band_gap_eV": 5.05, "stable_charges": [1, 0, -1], "transition_levels": [{"charges": "+1/0", "above_valence_band_eV": null, "below_conduction_band_eV": null}, {"charges": "0/-1", "above_valence_band_eV": 1.92, "below_conduction_band_eV": 3.12, "kind": "hole localised at the defect"}], "formation_energy_with_fermi_level_at_valence_band_top_eV": {"+1": null, "0": 1.37, "-1": 3.29}, "formation_energy_with_fermi_level_in_mid_gap_eV": 0.77, "growth_for_these_energies": {"favours_the_defect": "most", "chemical_potentials_from_elements_at_0_K_eV": {"Al": -6.87, "Ti": -7.98}, "in_equilibrium_with": ["O₂ gas at 1000 K and 1 bar", "solid CaSnSiO₅ from the Materials Project", "solid CaTiSiO₅ from the Materials Project", "solid SnO₂ from the Materials Project", "solid Ca₃Al₂Si₃O₁₂ from the Materials Project"]}, "unpaired_electrons": {"+1": null, "0": 1, "-1": 0}, "capture_of_a_carrier": {"charge_before": 0, "captures": "electron", "zero_phonon_line_eV": 3.12, "relaxation_energy_eV": 1.34, "mean_phonon_energy_meV": 64, "huang_rhys_factor": 21.1, "classical_barrier_to_nonradiative_capture_eV": 0.59, "emission_peak_if_radiative_eV": 1.78, "emission_width_at_300_K_eV": 0.75}}, "ground_state": {"method": "r²SCAN", "program": "our DFT code", "energy_above_hull_meV_per_atom": 1, "magnetic_order": "none"}, "notes_on_the_results": {"notes": ["Aligned by the mean electrostatic potential, HSE06's valence-band top lies 0.78 eV below r²SCAN's, and its conduction-band bottom 0.61 eV above r²SCAN's, whose gap is 3.66 eV with the supercell's settings. These values leave out spin–orbit coupling, which hardly changes the ground state's gap. Unless it is said below, a deep level stays put while those edges move, so its depth changes by that edge's shift.", "The formation energies and levels are from single points in our DFT code with r²SCAN, at the same k-point, on the structures that VASP relaxed: the perfect cell's and the defect's at charges of +2, +1, 0 and −1, and also as the trapped hole distorts it. The elements' energies are our DFT code's too, as the chemical potentials are. The structures, the spins, the orbitals that decide which states count and the relaxation that follows a capture are VASP's. So are r²SCAN's own gap and band edges above, and the energy by which the perfect crystal traps a carrier, which therefore compares only roughly with the energies here.", "The level (+1/0) isn't settled, since if the localised hole comes out too deep, it comes out too near the valence band. At the level (0/−1) the hole is localised on a single O (one with 1 Al, 1 Ca and 1 Sn neighbours). Its energy is taken from the orbital that it empties, in the distorted cell with that orbital filled, since r²SCAN would spread it out, and moves with the valence-band top from r²SCAN to HSE06.", "At a charge of −1, it has 6 O at 1.80 to 2.01 Å, where Ti had 6 O at 1.85 to 2.03 Å. At a charge of +1, it has 6 O at 1.73 to 1.98 Å, where Ti had 6 O at 1.85 to 2.03 Å, and one Si atom has moved 1.0 Å away from the defect's site, and two O have formed a bond of 1.52 Å. At a charge of 0 the defect has the localised hole. 78% of its orbital is on one O, with 10% on another O nearby. The first O's bond to Al, of 1.80 Å, lengthens by 0.08 Å, its bond to Sn, of 1.95 Å, lengthens by 0.10 Å, and its bond to Ca, of 2.21 Å, lengthens by 0.13 Å. Farther out, one O at 2.69 Å moves most, by 0.24 Å inwards.", "These energies put the crystal 1 meV per atom above its competing phases of other formulas, which is within the functional's error, so it is taken as level with them, which narrows the chemical potentials' range or fixes them.", "At a charge of 0 the defect can capture an electron from the conduction-band bottom, which frees 3.12 eV. The atoms then move, by 2.9 amu^½ Å in mass-weighted distance, and give 1.34 eV to phonons, so the emission peaks at 1.78 eV. Of that relaxation, 0.42 eV is the correction for the cell's size, mostly for the ions' polarisation beyond it. The motion and its forces are only those within the cell. By the forces that set off that motion, the phonons' mean energy is 64 meV, and so the Huang–Rhys factor is 21. That makes the band 0.69 eV wide at half its height in the cold, and 0.75 eV at 300 K. The two states' parabolas cross 0.59 eV up, which is the classical barrier to capture without light. Any error in HSE06's gap passes into these energies. Stiff modes rule the phonons' mean energy, so the Huang–Rhys factor is a lower bound. The electron is taken from its band's edge, though by this method it first traps itself in this crystal, by 0.92 eV, which would lower the zero-phonon line by as much. In our tests in GaN, this method's emission peaks were 0.15 to 0.9 eV too low.", "By this method a hole also traps itself in the perfect crystal, by 1.06 eV, so no more than the rest of its depth binds it to the defect.", "O₂ is taken as no richer than at 1000 K and 1 bar, and all else is at 0 K. With the Fermi level less than 1.75 eV below the conduction-band bottom its energy is below zero, so it would form until it had pushed the Fermi level back.", "With two or more holes, this defect may have a lower structure than the search found, since two O atoms can then bond, and not every pair was tried. So the values that this is likeliest to change aren't given, and the others are for the structures that were found."]}, "run_times": {"this_property": ["Our DFT code, r²SCAN single point (16 atoms, 60 k-points): 14 s on 4 vCPUs (Intel Xeon).", "Our DFT code, HSE06 single point with band energies (16 atoms, 36 k-points, bands at 6 k-points): 74 s on 16 vCPUs (AMD EPYC).", "Our DFT code, r²SCAN single point with band energies (16 atoms, 120 k-points, bands at 4 k-points): 10 s on 16 vCPUs (AMD EPYC).", "Our DFT code, r²SCAN DFPT Γ-point phonons, permittivity and Born charges with their ground state (16 atoms, 60 k-points, further k-points of its own for the field's response): 32 s on 16 vCPUs (AMD EPYC).", "pydefect, finite-size charge corrections, 22 runs: 2 to 3 s each on 4 vCPUs (AMD EPYC), summing to 57 s.", "Our DFT code, r²SCAN single point, 6 runs (80 atoms, 1 k-point): from 43 s (charged cell) to 3.4 min (spin-polarised) on 4 vCPUs (Intel Xeon), summing to 10 min.", "Our DFT code, r²SCAN single point with band energies (16 atoms, 120 k-points, bands at 15 k-points): 30 s on 4 vCPUs (Intel Xeon).", "Its runs, timed or not, include those on the perfect crystal, and any on an element, but not those behind its hull of competing phases."]}}